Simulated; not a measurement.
{"formula": "KGdPo2", "space_group": "R-3m", "property": "relaxed structure and formation energy", "method": {"name": "r²SCAN+rVV10", "program": "our DFT code", "known_error": "On compounds with a large volume per atom in our tests, it missed measured formation enthalpies by 0.06 eV per atom and volumes by 1.7% on average."}, "notes": ["DFT took every step of the relaxation. No distortion of lower symmetry was looked for, except any that an order of spins or orbitals brings, so the crystal may be unstable against one.", "The values with spin–orbit coupling rest on a further run, with no atom moved and the spins started along c. All the others leave it out. In our tests on six compounds, our DFT code and VASP differed by 0.01 eV per atom on average in the coupling's effect on the formation energy.", "The hull is built from a list of measured and predicted phases of these elements, in the same method. Most of those were relaxed by a learned potential and then loosely by DFT, which in a few left the potential's cell as it was.", "Without spin–orbit coupling, which lowers free atoms of Tl, Pb, Bi and Po, the cohesive energy is too high.", "The density takes Po's mass number as 209.", "Our list of phases has no other structure of this formula, so none was compared.", "Nearly all the compounds of Po from which the hull is built are copies of like elements' compounds, so a missing competing phase is likelier than usual.", "Polonium has no stable isotope, so this crystal is radioactive.", "Its gap is called direct or indirect in the zone of the magnetic cell, which is twice as large as the crystal's primitive cell and folds its bands.", "Without spin–orbit coupling, the gap in r²SCAN+rVV10 of a compound of Pb, Bi or Po can be far wider than the real one, as it is in PbTe and Bi₂Te₃.", "With spin–orbit coupling a gap in r²SCAN+rVV10 is usually too narrow, so it needn't be nearer the real one than the gap without.", "r²SCAN+rVV10 can choose the wrong magnetic order, or give one to a crystal that really has none."], "values": {"formation_energy_eV_per_atom": -1.362, "energy_above_hull_meV_per_atom": 0, "cohesive_energy_eV_per_atom": 3.89, "band_gap_eV": 1.38, "gap_is_direct": true, "least_direct_gap_eV": 1.38, "density_g_per_cm3": 6.73, "volume_Å3_per_atom": 37.89, "magnetic_order": "antiferromagnetic", "kind_of_order_is_decided_in_this_method": true, "net_moment_μB_per_formula_unit": 0.0, "formation_energy_with_spin_orbit_eV_per_atom": -1.263, "band_gap_with_spin_orbit_eV": 0.69, "dimensions_of_bonding": 3, "is_polar": false, "nearest_neighbours_Å": {"Gd–Po": 3.2, "K–Po": 3.55}, "neighbours": {"K": "6 Po at 3.55 Å [octahedron, angles 81 to 99°]", "Gd": "6 Po at 3.20 Å [octahedron]", "Po": "3 Gd at 3.20 Å and 3 K at 3.55 Å"}, "lowest_mixture_of_other_formulas": [{"formula": "Gd2Po3", "space_group": "Fddd", "share_of_atoms": 0.625, "formation_energy_eV_per_atom": -1.317, "structure_is_by_analogy": true}, {"formula": "K2Po", "space_group": "Pnma", "share_of_atoms": 0.375, "formation_energy_eV_per_atom": -1.07, "structure_is_by_analogy": true}], "energy_above_that_mixture_meV_per_atom": -137}, "structure": {"cell": {"a": 4.596, "c": 24.858}, "sites": [["K", "3a", 0, 0, 0], ["Gd", "3b", 0, 0, 0.5], ["Po", "6c", 0, 0, 0.2386]], "relaxed_in": "r²SCAN+rVV10", "before_relaxation": {"source": "a guess, made by putting other elements into another crystal's structure, with its cell estimated from like compounds, by learned potentials and a fit to DFT's volumes", "space_group": "R-3m", "cell": {"a": 4.599, "c": 25.18}, "sites": [["K", "3a", 0, 0, 0], ["Gd", "3b", 0, 0, 0.5], ["Po", "6c", 0, 0, 0.2376]]}}, "notes_on_the_results": {"notes": ["The formation energy is relative to bcc K, ferromagnetic hcp Gd and simple cubic Po.", "The relaxed crystal is itself among the listed phases, one built by analogy with a form of KGdTe₂."]}, "run_times": {"relaxation_and_ground_state": ["Our DFT code, r²SCAN+rVV10 single point, 8 runs (spin-polarised): from 8 s (4 atoms, 50 k-points, light settings) to 70 s (8 atoms, 32 k-points, light settings) on 4 vCPUs, summing to 4.5 min.", "Our DFT code, r²SCAN+rVV10 relaxation (4 atoms, 64 k-points, spin-polarised, 12 steps): 5.3 min on 4 vCPUs (Intel Xeon).", "Our DFT code, r²SCAN+rVV10 relaxation, 2 runs (spin-polarised): 21 s (4 atoms, 256 k-points, 3 steps) and 2.5 min (8 atoms, 128 k-points, 6 steps) on 16 vCPUs (Intel Xeon).", "Our DFT code, r²SCAN+rVV10 single point with band energies, 2 runs (8 atoms, 128 k-points, spin-polarised): 16 s (bands at 5 k-points) and 44 s (bands at 88 k-points) on 16 vCPUs.", "Our DFT code, r²SCAN+rVV10 single point with band energies (8 atoms, 24 k-points, bands at 12 k-points, spin-polarised): 96 s on 4 vCPUs (Intel Xeon).", "Our DFT code, r²SCAN+rVV10+SOC single point with band energies, 2 runs (8 atoms, 24 k-points): 2.0 min (bands at 12 k-points) and 7.2 min (with a search for the band edges over many further k-points) on 16 vCPUs (Intel Xeon).", "Together these used 4.2 vCPU-hours."]}}